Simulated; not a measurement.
{"formula": "Rb4HCl3", "space_group": "Cmmm", "property": "refractive index and optical absorption", "method": {"name": "r²SCAN+rVV10 by independent particles, moved to HSE06's gap, without excitons, local fields, phonons or spin–orbit coupling", "program": "dft", "known_error": "In our tests on 54 crystals with direct gaps over 1.2 eV, it missed the refractive index measured below the gap by 3% on average, while Abbe numbers were about a quarter too high, and absorption near the edge was often only half the measured."}, "notes": ["The onsets rest on HSE06's gap, which is too narrow in such halides, and leave out excitons, which lower a real edge and so take back part of that error. In our tests on five, that gap lay from 1.5 eV under the measured edge of absorption to 0.3 above it.", "Coordinates of k are in the reciprocal axes of the conventional cell.", "The remaining notes are on the crystal's structure and ground state.", "The gap in r²SCAN+rVV10 is typically 20 to 30% too narrow, by our tests."], "structure": {"cell": {"a": 9.123, "b": 12.885, "c": 4.554}, "sites": [["Rb", "4g", 0.2622, 0, 0], ["Rb", "4j", 0, 0.257, 0.5], ["H", "2c", 0.5, 0, 0.5], ["Cl", "2d", 0, 0, 0.5], ["Cl", "4e", 0.25, 0.25, 0]], "relaxed_in": "r²SCAN+rVV10", "starting_structure": "a calculated one from the Alexandria database"}, "values": {"refractive_index_at_long_wavelengths": 1.56, "electronic_permittivity": 2.43, "refractive_index_at_589_nm": 1.58, "birefringence_at_long_wavelengths": 0.0, "birefringence_at_589_nm": 0.0, "abbe_number": 34, "onset_of_direct_absorption_at_1_per_μm_eV": 4.99, "onset_above_band_gap_eV": 0.21, "onset_of_direct_absorption_at_10_per_μm_eV": 5.14, "direct_absorption_at_589_nm_per_μm": 0, "efficiency_of_an_ideal_solar_cell_0.5_μm_thick_by_direct_absorption_percent": 0.0}, "ground_state": {"method": "r²SCAN+rVV10", "program": "dft", "energy_above_hull_meV_per_atom": 15, "magnetic_order": "none"}, "notes_on_the_results": {"notes": ["Every transition is moved up by 0.69 eV, which makes the least direct gap 4.99 eV, as in HSE06. The band gap in HSE06 is 4.78 eV, and without phonons nothing is absorbed between the two.", "The transition across r²SCAN+rVV10's least direct gap, at the zone-boundary point k = (0.5, 0.5, 0), is allowed: its Kane energy 2|p|²/m is 1.54 eV, as a mean over polarisations (3.4 along a, 1.2 along b and 0.00 along c).", "Some polarisation reaches 1 per μm at 4.99 eV, and at 5.12 eV all of them do, a spread of 0.13 eV. By axis, it is first reached at 4.99 eV along a, 4.99 eV along b and 5.12 eV along c.", "Up to 12 eV, the mean ε₂, smoothed by 0.1 eV, has peaks of 1.6 at 5.3 eV, 1.1 at 6.0 eV and 2.4 at 9.0 eV."]}, "run_times": {"this_property": ["HSE06 single point with band energies (8 atoms, 16 k-points, bands at 3 k-points): 12 s on 16 vCPUs (Intel Xeon).", "r²SCAN+rVV10 single point with independent-particle optics (8 atoms, 54 k-points, 76 bands, k·p interpolation between the k-points): 22 s on 4 vCPUs (Intel Xeon).", "r²SCAN+rVV10 single point with independent-particle optics (8 atoms, 54 k-points, 1 k-point for the optics, 23 empty bands): 24 s on 4 vCPUs (Intel Xeon).", "Together these used 6.3 vCPU-minutes."]}}